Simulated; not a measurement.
{"formula": "SrRhN", "space_group": "P4_2/mmc", "property": "electric field gradients and quadrupole couplings", "method": {"name": "r²SCAN", "program": "dft", "known_error": "In our tests on 74 crystals, 83 quadrupole couplings of various elements lay typically 10% from the measured ones, and within 25% four times in five, though small ones can be far off."}, "notes": ["The gradients are for atoms at rest. Vzz is the tensor's principal value of largest size. A coupling is the size of eQVzz/h, for the isotope's tabulated quadrupole moment Q (Stone, IAEA, INDC(NDS)-0833, 2021)."], "caution": "Some of these results are doubtful; see the notes after them.", "structure": {"cell": {"a": 3.765, "c": 7.783}, "sites": [["Sr", "2e", 0, 0, 0.25], ["Rh", "2b", 0.5, 0.5, 0], ["N", "2c", 0, 0.5, 0]], "relaxed_in": "r²SCAN", "starting_structure": "a calculated one from the Open Quantum Materials Database"}, "values": {"sites": {"Sr": {"Vzz_1e21_V_per_m2": -4.2, "asymmetry": 0.0, "isotope": "87Sr", "quadrupole_coupling_size_MHz": 30.9, "highest_NQR_line_MHz": 5.16}, "Rh": {"Vzz_1e21_V_per_m2": -14.3, "asymmetry": 0.02}, "N": {"Vzz_1e21_V_per_m2": -4.84, "asymmetry": 0.03, "Vzz_axis": "at right angles to c (towards a neighbouring Rh)", "isotope": "14N", "quadrupole_coupling_size_MHz": 2.39, "highest_NQR_line_MHz": 1.81}}}, "ground_state": {"method": "r²SCAN", "program": "dft", "energy_above_hull_meV_per_atom": 0, "magnetic_order": "none"}, "notes_on_the_results": {"notes": ["Among the atoms of N, Vzz lies along 2 different directions.", "By Löwdin's projections, N's p orbital along the axis of Vzz holds 1.46 electrons, and the two across it 1.31 each on average. These counts move charge from anions to cations, so they compare only between sites with like neighbours, and to about 0.03 electron. In our tests an imbalance of under 0.2 electron followed the gradient poorly.", "At Sr and Rh, a coarser mesh of k-points may change the gradient by up to a quarter, or by 0.04 × 10²¹ V/m² where it is small."]}, "run_times": {"this_property": ["r²SCAN single point with electric field gradients (6 atoms, 3,584 k-points): 9 s on 16 vCPUs (AMD EPYC).", "r²SCAN single point with electric field gradients (6 atoms, 1,690 k-points): 15 s on 4 vCPUs (AMD EPYC).", "r²SCAN single point (6 atoms, 784 k-points): 15 s on 4 vCPUs (AMD EPYC).", "Together these used 4.4 vCPU-minutes."]}}